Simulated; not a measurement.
{"formula": "Rb2BrF6", "space_group": "C2/m", "property": "refractive index and optical absorption", "method": {"name": "r²SCAN by independent particles, moved to HSE06's gap, without excitons, local fields, phonons or spin–orbit coupling", "program": "dft", "known_error": "We have no test on magnets, and in our tests on 54 other crystals with direct gaps over 1.2 eV, it missed the refractive index measured below the gap by 3% on average."}, "notes": ["The onsets share the error of HSE06's gap. We have no test on such magnets, and in our tests on 44 magnetic insulators of 3d metals HSE06 missed the measured gap by 0.7 eV on average.", "The remaining notes are on the crystal's structure and ground state.", "r²SCAN can choose the wrong magnetic order, or give one to a crystal that really has none."], "caution": "Some of these results are doubtful; see the notes after them.", "structure": {"cell": {"a": 11.327, "b": 5.76, "c": 4.737, "beta": 89.44}, "sites": [["Rb", "4i", 0.3236, 0, 0.7172], ["Br", "2a", 0, 0, 0], ["F", "4i", 0.1883, 0, 0.2225], ["F", "8j", 0.0689, 0.2356, 0.7757]], "relaxed_in": "r²SCAN", "starting_structure": "a calculated one from the Alexandria database"}, "values": {"refractive_index_at_long_wavelengths": 1.77, "electronic_permittivity": 3.13, "refractive_index_at_589_nm": 1.93, "refractive_index_at_589_nm_by_polarisation": {"at 20° from c": 1.7, "along b": 1.74, "at 20° from a": 2.3}, "birefringence_at_long_wavelengths": 0.305, "birefringence_at_589_nm": 0.603, "abbe_number": null, "onset_of_direct_absorption_at_1_per_μm_eV": 2.35, "onset_above_band_gap_eV": 0.01, "onset_of_direct_absorption_at_10_per_μm_eV": 2.35, "direct_absorption_at_589_nm_per_μm": 0, "efficiency_of_an_ideal_solar_cell_0.5_μm_thick_by_direct_absorption_percent": 3.6}, "ground_state": {"method": "r²SCAN", "program": "dft", "energy_above_hull_meV_per_atom": 54, "magnetic_order": "antiferromagnetic"}, "notes_on_the_results": {"notes": ["Every transition is moved up by 1.18 eV, which makes the least direct gap 2.35 eV, as in HSE06. That is also its band gap, to within 0.02 eV.", "The transition across r²SCAN's least direct gap is forbidden or nearly so: its Kane energy 2|p|²/m is under 0.01 eV. No transition at that point up to 3.0 eV higher has a mean Kane energy of 1 eV. But absorption is strong just above that gap, so the transition across the least direct gap doesn't describe the edge.", "Some polarisation reaches 1 per μm at 2.35 eV, but from 2.44 to 3.22 eV none does, and only at 3.73 eV do they all. The first polarisation lies at 4° from a and the last at 12° from c, 73° apart. In between, the strongest absorption falls back to 0.00 per μm, at 2.56 eV.", "Up to 9 eV, the mean ε₂, smoothed by 0.1 eV, has peaks of 10 at 3.3 eV, 1.5 at 4.9 eV, 2.6 at 6.3 eV and 4.8 at 7.4 eV.", "The mean index rises by 0.0457 from 656 to 486 nm, for an Abbe number of 20.4, which doesn't count, since the crystal absorbs at or near those wavelengths.", "Sunlight (AM1.5G) offers 8.4 mA/cm² above the band gap of 2.34 eV, of which a film 500 nm thick on a mirror, with no reflection at its front, absorbs 2.0. With only the radiative loss of a perfect absorber with that gap, a film's efficiency would be 3.6%. That is as uncertain as the absorption near the edge.", "The shift exceeds the gap that it corrects, so the strength of the absorption near the edge is uncertain. Where that absorption is strong, the index is uncertain too, even at long wavelengths. In a magnet one shift for all transitions is crude, and those within an ion's own shell, which colour many such crystals, are missing. Local fields, which are strong in a molecule or a molecular ion, would lower the index most along its bonds, and can halve the birefringence.", "A weaker band lies below the main absorption, and the onset at 1 per μm may be either's.", "The remaining notes are on the crystal's structure and ground state.", "Where a spin is spread over several atoms, as here, the gap in r²SCAN was typically about half of HSE06's in our tests."]}, "run_times": {"this_property": ["HSE06 single point with band energies (18 atoms, 30 k-points, bands at 9 k-points, spin-polarised): 96 s on 16 vCPUs (Intel Xeon).", "r²SCAN single point with independent-particle optics (18 atoms, 120 k-points, 130 bands, k·p interpolation between the k-points, spin-polarised): 58 s on 16 vCPUs (Intel Xeon).", "r²SCAN single point with independent-particle optics (18 atoms, 120 k-points, 1 k-point for the optics, 25 empty bands, spin-polarised): 17 s on 16 vCPUs (AMD EPYC).", "Together these used 46 vCPU-minutes."]}}